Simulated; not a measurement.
{"formula": "YNiRu2B", "space_group": "P4/mmm", "property": "Mössbauer parameters", "of": {"nucleus": "99Ru"}, "method": {"name": "r²SCAN", "program": "dft", "known_error": "In our tests its isomer shifts missed 11 measured ones by 0.06 mm/s on average, of a range of 1.9."}, "notes": ["The parameters are for atoms at rest. Velocities are for the γ ray of 89.4 keV. The coupling is eQVzz, for the excited level's tabulated quadrupole moment Q of +231 mb (Stone, IAEA, INDC(NDS)-0833, 2021).", "The hyperfine field rests on the calculated magnetic order, leaves out its orbital and dipolar parts, which can be as large, and isn't given as a value. In our tests on two oxides, with parallel spins, it was 0.9 and 2.9 times the measured one.", "The isomer shift is against Ru metal, from the density at the nucleus by a straight line that is fitted to the measured shifts of 11 sites. Four of those are complex ions, which we calculated in salts of our own choice. We haven't compared this nucleus's calculated couplings with measured ones.", "The gradients are those of the magnetic state, whose order, uneven filling of the orbitals or slight distortion can give a site a gradient or an asymmetry that the structure's symmetry forbids.", "Where the asymmetry is near 1, the signs and Vzz's axis say little."], "caution": "The crystal's structure or ground state is in some doubt; see the notes after the results.", "values": {"sites": {"Ru": {"isomer_shift_mm_per_s": -0.27, "quadrupole_coupling_mm_per_s": -0.76, "Vzz_1e21_V_per_m2": -9.81, "asymmetry": 0.83, "Vzz_axis": "at right angles to c (towards a neighbouring B)", "contact_hyperfine_field_T": null}}}, "structure": {"cell": {"a": 4.194, "c": 3.951}, "sites": [["Y", "1a", 0, 0, 0], ["Ni", "1c", 0.5, 0.5, 0], ["Ru", "2e", 0, 0.5, 0.5], ["B", "1d", 0.5, 0.5, 0.5]], "relaxed_in": "r²SCAN", "starting_structure": "a calculated one from the Alexandria database"}, "ground_state": {"method": "r²SCAN", "program": "dft", "energy_above_hull_meV_per_atom": 70, "magnetic_order": "ferromagnetic", "kind_of_order_is_decided_in_this_method": false}, "notes_on_the_results": {"notes": ["At Ru the calculation gives a contact hyperfine field of −8.3 T, counted as positive along the crystal's net spin moment.", "By Löwdin's projections, Ru's d orbitals hold 7.37 electrons, and dxy + dx²−y² − (dxz + dyz)/2 − dz² is +0.33, with z along the axis of Vzz. These counts move charge from anions to cations, so they compare only between sites with like neighbours, and to about 0.03 electron. A positive imbalance makes Vzz more positive, but uneven p orbitals, which aren't counted, often outweigh it.", "The remaining notes are on the crystal's structure and ground state.", "The magnetic order is undecided, since the lowest states are too close to rank with confidence. DFT often gives a metal weak moments that the real one lacks, so this one's may not be real."]}, "run_times": {"this_property": ["r²SCAN single point with electric field gradients (5 atoms, 5,488 k-points, spin-polarised): 35 s on 16 vCPUs (AMD EPYC).", "r²SCAN single point with electric field gradients (5 atoms, 2,592 k-points, spin-polarised): 65 s on 4 vCPUs (AMD EPYC).", "r²SCAN single point (5 atoms, 1,296 k-points, spin-polarised): 47 s on 4 vCPUs (AMD EPYC).", "Together these used 17 vCPU-minutes."]}}